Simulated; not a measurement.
{"property": "core-level binding energies and their shifts (XPS)", "surface": "bare Ta(110)", "species": "What this step leaves on the surface.", "step": "Ligand's decomposition on a metal, on bare Ta(110): first Et is adsorbed alone; and in this step it breaks at its C–H bond", "equation": "Et* → CH₂=CH₂* + H*", "notation": "A star marks what is bound to the surface.", "molecules": ["C₂H₆, ethane"], "structure_from": "r²SCAN+rVV10 in our DFT code relaxed it, after a search with a learned potential. In that functional the step's energy is -1.20 eV, where a negative one is downhill. That doesn't show that the step occurs, and the product may have lower forms.", "series": ["Core levels after a step on several surfaces: first Et is adsorbed alone; and in this step it breaks at its C–H bond, changing the surface", "Core levels after a step on bare Ta(110): first L is adsorbed alone; and in this step it breaks at its C–H bond, changing the ligand L"], "slab": "The slab was cut from the bulk crystal, with 4 atomic layers. The lowest 2 are held at the bulk's places. Here its cell has 64 Ta, 2 C and 5 H in all, on 1.23 nm², which makes 0.81 of the added species per nm².", "definition": "A binding energy is the energy that takes one electron out of that atom's core shell, with the other electrons relaxed and the nuclei held, as in the main line of an X-ray photoelectron spectrum (XPS). It counts from the Fermi level. For a shift from a gas, the clean face's work function is added. A shift is this line less the other, so that a positive one is a higher binding energy. Its initial-state part is the change in the depth of the shell's Kohn–Sham level without a hole, and its final-state part is the rest, which is negative where the hole is better screened. Satellites, multiplets and vibrations are left out.", "method": "Plane-wave PAW DFT in VASP 6.6.1, in r²SCAN, RPBE and PBEsol, all on that one structure, with a cutoff of 450 eV, real-space projectors, Gaussian smearing of 0.15 eV, a shifted 3×3 mesh, and the Coulomb kernel cut off across the vacuum. The PAW files are Ta_pv, C and H. Each energy is the difference of two self-consistent total energies, with and without the hole (ΔSCF). The hole is spherical and has no spin, and the rest of the core is frozen. The runs have no spin. The electron goes to the Fermi level. Our own classical correction, for a charge and its mirror image with the calculated dipole, takes out the repulsion of the hole's periodic images. Charges are Bader's, from critic2, and count the hole's own. They're only a rough guide to a shift, since a hole makes its atom's basin swell, and the border between two atoms of one element moves easily. So a species' gain of Bader electrons overstates what the hole draws from the slab, most of all where its atom is bonded to the surface. A bond here is a distance within about 0.4 Å of the sum of two covalent radii.", "scale": "The calculation gives only differences, so each functional is made to match one measured line of each element, which no shift depends on: C 1s at 290.84 eV in CH4 gas (as given by Wang and Chong, 2025); Ta 4f7/2 at 21.6 eV from the Fermi level in tantalum (as given by the X-Ray Data Booklet).", "known_errors": "Our lab check was on faces of metals, clean and with atoms or small molecules. r²SCAN missed 19 measured shifts of the substrate's own top atoms by 0.07 eV on average, or 20% of their mean size (RPBE by 0.06 eV and PBEsol by 0.06 eV), and by 0.1 at most, and had the right sign in 15 of the 15 of 0.2 eV or more. It missed 34 binding energies by 0.20 eV on average, or 0.05% (RPBE by 0.26 eV and PBEsol by 0.27 eV), and by 0.7 at most. In a change of those from one species or surface to another it missed by 0.29 eV, or 23% of the changes' mean size. That met our own marks. On the molecules by which we chose the PAW files, r²SCAN's shifts differed on average from those of all-electron PySCF, whose whole core relaxes, by 0.05 eV for C (1%; 10 molecules; 0.03 eV in the final-state part alone) and 0.19 eV for Ta (6%; 3 molecules; 0.07 eV in the final-state part alone). In tests on Al, Cu or Ru, a line moved by 0.02 eV on average and 0.07 at most with the holes twice as far apart, at the same coverage (6 holes, in PBEsol); by 0.01 eV on average and 0.02 at most with a finer k-mesh (6 holes, in PBEsol); by 0.04 eV on average and 0.14 at most with a cutoff of 600 eV and exact projectors (6 holes, in r²SCAN). At the top of a tall species the holes' distance moved one by 0.11 eV. No thicker slab of a metal was tested. No shift of a surface species from a free molecule was checked against measurements, and such a one also has the error of the face's vacuum level. The lines are for this coverage, and include the field of the species in the other cells. In three PBEsol tests outside metals, a quarter of the coverage moved a line by 0.14 to 0.37 eV, or 14 to 27% of the species' change to the vacuum level. A line also depends on its structure: bonds 0.02 Å shorter moved one molecule's Hf 4f by 0.22 eV.", "substrate": {"about": "Its own lines are of a hole in a supercell of 64 atoms of the bulk crystal, at the slab's calculated lattice. The scales' crystals have lattices of their own, so even a pure metal's line can differ a little from the one that sets its scale.", "binding_energy_eV": {"Ta 4f7/2": {"r²SCAN": 21.57, "RPBE": 21.57, "PBEsol": 21.57}}, "clean_face's_work_function_eV": {"r²SCAN": 4.89, "RPBE": 4.66, "PBEsol": 4.88}, "work_function_with_the_species_in_r²SCAN_eV": 4.46}, "lines": [{"line": "C 1s", "atom": "C1", "which_is": "C in C2H4, bonded to 2 H and C, and to 2 Ta of the surface", "atoms_like_it_with_itself": 2, "bond_lengths_ang": {"H": [1.1, 1.14], "C": [1.53], "surface Ta": [2.24, 2.43]}, "height_over_the_clean_face's_outermost_heavy_atom_ang": 1.8, "binding_energy_eV": {"r²SCAN": 284.07, "RPBE": 284.15, "PBEsol": 284.23}, "shifts": [{"from": "free C2H6's C bonded to 3 H and C", "eV": {"r²SCAN": -1.76, "RPBE": -1.9, "PBEsol": -1.64}, "initial-state_part_in_r²SCAN_eV": 2.11, "final-state_part_in_r²SCAN_eV": -3.87}], "in_r²SCAN": {"bader_charge_without_and_with_the_hole_e": [-0.56, -1.27], "species'_gain_of_bader_electrons_with_the_hole": 0.66, "range_of_the_like_atoms'_initial-state_shifts_from_this_one_eV": [0.0, 0.06], "correction_for_the_hole's_images_already_included_eV": 0.0}}, {"line": "Ta 4f7/2", "atom": "Ta2", "which_is": "surface Ta bonded to H and 10 Ta, and to C of the species", "atoms_like_it_with_itself": 3, "bond_lengths_ang": {"H": [2.14], "Ta": "2.82 to 3.34", "species C": [2.24]}, "height_over_the_clean_face's_outermost_heavy_atom_ang": 0.1, "binding_energy_eV": {"r²SCAN": 22.16, "RPBE": 22.12, "PBEsol": 22.12}, "shifts": [{"from": "the substrate's own line", "eV": {"r²SCAN": 0.6, "RPBE": 0.56, "PBEsol": 0.55}, "initial-state_part_in_r²SCAN_eV": 0.65, "final-state_part_in_r²SCAN_eV": -0.05}], "in_r²SCAN": {"bader_charge_without_and_with_the_hole_e": [0.29, -0.41], "correction_for_the_hole's_images_already_included_eV": 0.0}}, {"line": "Ta 4f7/2", "atom": "Ta3", "which_is": "surface Ta bonded to H and 10 Ta", "atoms_like_it_with_itself": 2, "bond_lengths_ang": {"H": [1.98], "Ta": "2.76 to 3.34"}, "height_over_the_clean_face's_outermost_heavy_atom_ang": 0.0, "binding_energy_eV": {"r²SCAN": 21.9, "RPBE": 21.87, "PBEsol": 21.87}, "shifts": [{"from": "the substrate's own line", "eV": {"r²SCAN": 0.33, "RPBE": 0.31, "PBEsol": 0.31}, "initial-state_part_in_r²SCAN_eV": 0.41, "final-state_part_in_r²SCAN_eV": -0.08}], "in_r²SCAN": {"bader_charge_without_and_with_the_hole_e": [0.1, -0.61], "range_of_the_like_atoms'_initial-state_shifts_from_this_one_eV": [0.0, 0.16], "correction_for_the_hole's_images_already_included_eV": 0.0}}, {"line": "Ta 4f7/2", "atom": "Ta4", "which_is": "surface Ta bonded to 10 Ta, and to C of the species", "atoms_like_it_with_itself": 1, "bond_lengths_ang": {"Ta": "2.79 to 3.33", "species C": [2.43]}, "height_over_the_clean_face's_outermost_heavy_atom_ang": 0.0, "binding_energy_eV": {"r²SCAN": 21.98, "RPBE": 21.95, "PBEsol": 21.96}, "shifts": [{"from": "the substrate's own line", "eV": {"r²SCAN": 0.42, "RPBE": 0.39, "PBEsol": 0.39}, "initial-state_part_in_r²SCAN_eV": 0.52, "final-state_part_in_r²SCAN_eV": -0.1}], "in_r²SCAN": {"bader_charge_without_and_with_the_hole_e": [0.2, -0.52], "correction_for_the_hole's_images_already_included_eV": 0.0}}], "agreement_of_the_functionals": {"shifts_whose_sign_they_agree_on": 4, "shifts_whose_sign_they_disagree_on": 0, "their_mean_span": "0.09 eV, or 11% of the shifts' mean size"}, "clean_face's_top_atoms'_binding_energies_in_r²SCAN_eV": ["Ta bonded to 10 Ta, 0.0 Å deep: 21.91", "Ta bonded to 14 Ta, 2.2 Å deep: 21.58"], "structure": {"about": "In Å, with z along the outward normal. The atoms with lines are numbered, and the rest of the species and the slab's nearest atoms follow.", "cell_ang": [[11.41, 0.0, 0.0], [-3.803, 10.757, 0.0], [0.0, 0.0, 20.0]], "atoms": ["C1 0.00 0.00 0.00", "Ta2 0.16 1.43 -1.71", "Ta3 4.00 -1.35 -1.79", "Ta4 -2.72 1.46 -1.76", "C -1.51 0.24 -0.04", "H -1.90 0.94 0.71", "H -2.02 -0.74 0.28", "H 0.34 -0.74 0.74", "H 0.52 0.95 0.34", "H 2.66 -0.38 -0.71", "Ta -1.78 -1.30 -1.73", "Ta 1.11 -1.31 -1.71", "Ta 3.02 -2.65 -4.02", "Ta 4.92 0.05 -4.01", "Ta -1.75 2.75 -4.03", "Ta -3.64 0.06 -4.01", "Ta 6.81 -1.29 -1.79", "Ta -0.79 0.05 -3.98", "Ta 1.11 2.74 -4.02", "Ta 4.97 -4.01 -1.78", "Ta -3.69 4.12 -1.77", "Ta -5.56 1.43 -1.78", "Ta -0.84 4.11 -1.79", "Ta 3.04 1.36 -1.75", "Ta 5.88 -2.65 -4.02", "Ta -4.60 2.75 -4.02", "Ta 2.04 4.05 -1.79", "Ta 2.06 0.05 -3.99", "Ta 2.11 -4.01 -1.77"]}, "run_times": ["the ground state of a slab in VASP, in PBEsol and then RPBE and then r²SCAN (71 atoms): 1,488 s on 16 vCPUs (Intel Xeon).", "a core hole of a slab in VASP, in PBEsol and then RPBE and then r²SCAN, 4 runs (71 atoms): 1,455 to 2,730 s each on 16 vCPUs (AMD EPYC, Intel Xeon)."]}